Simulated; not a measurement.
{"formula": "BaAu3As3", "space_group": "Pm-3n", "property": "band gap", "method": {"name": "HSE06, without phonons or spin–orbit coupling, but for the values that name the coupling", "program": "dft", "known_error": "In our tests HSE06 closed several narrow gaps, of up to 0.3 eV, and an optical one of 0.75 eV. A zero can also be false where the real crystal has a lower symmetry."}, "structure": {"cell": {"a": 7.082}, "sites": [["Ba", "2a", 0, 0, 0], ["Au", "6c", 0.25, 0, 0.5], ["As", "6d", 0.25, 0.5, 0]], "relaxed_in": "r²SCAN+rVV10", "starting_structure": "a calculated one from the Alexandria database"}, "values": {"band_gap_eV": 0.0, "band_gap_with_spin_orbit_eV": 0.0}, "ground_state": {"method": "r²SCAN+rVV10", "program": "dft", "energy_above_hull_meV_per_atom": 133, "band_gap_eV": 0.0, "band_gap_with_spin_orbit_eV": 0.0, "magnetic_order": "none"}, "notes_on_the_results": {"notes": ["When HSE06 is made self-consistent with spin–orbit coupling, there is still no gap."]}, "run_times": {"this_property": ["HSE06 single point with band energies (14 atoms, 54 k-points, bands at 5 k-points): 69 s on 16 vCPUs (Intel Xeon).", "r²SCAN+SOC single point with band energies (14 atoms, 5×5×5 k-mesh, with a search for the band edges over many further k-points): 24 s on 16 vCPUs (Intel Xeon).", "HSE06+SOC single point with band energies (14 atoms, 54 k-points, bands at 2 k-points): 7.6 min on 16 vCPUs (Intel Xeon).", "r²SCAN single point, 2 runs (14 atoms): 14 s (32 k-points) and 28 s (256 k-points) on 4 vCPUs (Intel Xeon).", "r²SCAN single point with band energies, 2 runs (14 atoms, 128 k-points, bands at 48 k-points): 22 to 34 s each on 16 vCPUs (Intel Xeon).", "Together these used 2.7 vCPU-hours."]}}